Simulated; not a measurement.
{"formula": "Fe3B7O13Cl", "space_group": "R3c", "property": "orbital make-up of the electronic states", "method": {"name": "r²SCAN+U (U = 2.5 eV on Fe), with Löwdin's projections of the states", "program": "our DFT code", "known_error": "In our tests on eleven compounds of Cr to Ni, VASP's U, which acts on other orbitals than our DFT code's, gave the d states 1 to 9 points more of the valence edge, in one made the lowest empty state another band's, and moved the d states' centre up by up to 0.4 eV and the anion's p down by up to 0.6 in the five where those were compared, while another choice of orbitals often changes a share by 10 to 60% of itself."}, "notes": ["Our DFT code projects the states on free atoms' orbitals, made orthogonal by Löwdin's method, and our own script averages over energy, so counts and shares are approximate.", "A shell's centre is the mean energy of the middle 80% of its filled states, over all its element's atoms, and its marks are the means around their 10% and 90% points. Its count includes its share of the bonds, so a formally empty shell has one too.", "What a shell has below the lowest energy that is counted, as in the 2s bands of N, O and F, is left out, so its count can be short.", "Energies are from the valence-band top, and states are counted down to −12 eV. A shell may have gaps between its marks, so its centre is a mean and needn't be a level. Weight in a distant band can pull a mark far out, and the centre too.", "The U lowers the filled states of the shell that it acts on and raises the empty ones, so these figures depend on its size.", "The shares of the highest filled and the lowest empty state are means over any states that are degenerate with them. Those within 0.3 eV can differ, since a flatter band nearby can outweigh that state.", "The rest of the states lies in shells that aren't named, such as most elements' outer s, or in no orbital, as between the atoms. Most metals' empty p shells aren't projected on, so their neighbours' counts and shares take in part of that weight.", "The remaining notes are on the crystal's structure and ground state.", "In our tests on oxides, the gap in r²SCAN with a U missed measured ones by 0.5 eV on average, and was about as often too wide as too narrow.", "r²SCAN+U can choose the wrong magnetic order, or give one to a crystal that really has none."], "caution": "The crystal's structure or ground state is in some doubt; see the notes after the results.", "values": {"filled_shells": {"Fe 3d": {"electrons_per_atom": 6.2, "centre_eV": -3.33, "lower_mark_eV": -5.8, "upper_mark_eV": -0.3}, "B 2p": {"electrons_per_atom": 1.1, "centre_eV": -7.0, "lower_mark_eV": -9.2, "upper_mark_eV": -3.8}, "O 2p": {"electrons_per_atom": 5.0, "centre_eV": -4.8, "lower_mark_eV": -8.9, "upper_mark_eV": -1.8}, "Cl 3p": {"electrons_per_atom": 5.6, "centre_eV": -3.47, "lower_mark_eV": -5.0, "upper_mark_eV": -1.9}}, "shares_within_0.3_eV_of_the_valence_band_top_percent": {"Fe 3d": 87, "O 2p": 11, "Cl 3p": 1, "the rest": 1}, "shares_within_0.3_eV_of_the_conduction_band_bottom_percent": {"Fe 3d": 92, "O 2p": 2, "B 2p": 1, "Cl 3p": 1, "the rest": 4}, "shares_of_the_highest_filled_state_percent": {"Fe 3d": 84, "O 2p": 14, "Cl 3p": 1, "the rest": 1}, "shares_of_the_lowest_empty_state_percent": {"Fe 3d": 86, "B 2p": 3, "O 2p": 2, "the rest": 9}}, "structure": {"cell": {"a": 8.639, "c": 21.053}, "sites": [["Fe", "18b", 0.0381, 0.5184, 0], ["B", "6a", 0, 0, 0.1094], ["B", "18b", 0.0051, 0.501, 0.2558], ["B", "18b", 0.0997, 0.2023, 0.4773], ["O", "6a", 0, 0, 0.493], ["O", "18b", 0.0009, 0.1591, 0.612], ["O", "18b", 0.0231, 0.2246, 0.9185], ["O", "18b", 0.0303, 0.4443, 0.6943], ["O", "18b", 0.0752, 0.3786, 0.1354], ["Cl", "6a", 0, 0, 0.2738]], "relaxed_in": "r²SCAN+U (U = 2.5 eV on Fe)", "starting_structure": "a measured one from the Crystallography Open Database"}, "ground_state": {"method": "r²SCAN+U", "program": "our DFT code", "energy_above_hull_meV_per_atom": 0, "magnetic_order": "antiferromagnetic"}, "notes_on_the_results": {"notes": ["The remaining notes are on the crystal's structure and ground state.", "The electrons with a U may settle in several states, and this is the lowest that a search found in this cell."]}, "run_times": {"this_property": ["Our DFT code, r²SCAN+U single point with density of states (48 atoms, 4×4×4 k-mesh, 8×8×8 k-mesh for the density of states, spin-polarised): 5.9 min on 16 vCPUs (AMD EPYC)."]}}